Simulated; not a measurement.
{"formula": "KCuF3", "space_group": "I4/mcm", "property": "electronic permittivity and Born charges", "method": {"name": "HSE06 perturbation theory, with the ions held, on the structure from r²SCAN, in its magnetic order", "program": "dft", "known_error": "In our tests of HSE06 on 15 magnetic insulators, beside four in which it gave no value or didn't finish, the electronic permittivity was typically 6% from the measured one, and no crystal's mean error was much over 10%, except in two compounds of Eu, whose values were 20 and 51% too high."}, "notes": ["The indices and the reflectance, at normal incidence, hold well below the gap and above the vibrations, and the polarisability is by Clausius and Mossotti's relation. A single permittivity is a mean over directions, and the single index and the reflectance follow from the mean electronic permittivity. The principal indices are listed lowest first, and the birefringence is their spread.", "Tensors have x along a and y in the plane of a and b, and a Born tensor is that of the atom at its site's listed position, with a row for each direction of the field. An element's sites are numbered in the structure's order.", "The structure's stability wasn't tested in HSE06.", "The remaining notes are on the crystal's structure and ground state.", "r²SCAN can choose the wrong magnetic order, or give one to a crystal that really has none."], "caution": "Some of these results are doubtful; see the notes after them.", "structure": {"cell": {"a": 5.828, "c": 7.812}, "sites": [["K", "4a", 0, 0, 0.25], ["Cu", "4d", 0, 0.5, 0], ["F", "4b", 0, 0.5, 0.25], ["F", "8h", 0.2287, 0.7287, 0]], "relaxed_in": "r²SCAN", "starting_structure": "a measured one from the Crystallography Open Database"}, "values": {"electronic_permittivity": 2.34, "refractive_index": 1.53, "principal_refractive_indices": [1.523, 1.523, 1.546], "birefringence": 0.023, "reflectance_below_the_gap": 0.044, "electronic_polarisability_Å3_per_formula_unit": 4.9, "electronic_permittivity_tensor": [[2.32, 0, 0], [0, 2.32, 0], [0, 0, 2.39]], "born_charges_e": [{"site": "K", "mean": 1.2, "tensor": [[1.2, 0, 0], [0, 1.2, 0], [0, 0, 1.19]]}, {"site": "Cu", "mean": 2.18, "tensor": [[2.12, 0.16, 0], [0.16, 2.12, 0], [0, 0, 2.31]]}, {"site": "F1", "mean": -1.12, "tensor": [[-0.77, 0, 0], [0, -0.77, 0], [0, 0, -1.81]]}, {"site": "F2", "mean": -1.13, "tensor": [[-1.28, -0.42, 0], [-0.42, -1.28, 0], [0, 0, -0.84]]}]}, "ground_state": {"method": "r²SCAN", "program": "dft", "energy_above_hull_meV_per_atom": 0, "magnetic_order": "antiferromagnetic"}, "notes_on_the_results": {"notes": ["Where the gap without exact exchange is narrow or closed, as it is here, HSE06's electronic permittivity can be far off.", "The remaining notes are on the crystal's structure and ground state.", "Without a U, the gap in r²SCAN of a compound with moments on an open d shell can be several times too narrow."]}, "run_times": {"this_property": ["HSE06 single point (20 atoms, 36 k-points, spin-polarised): 76 s on 16 vCPUs (Intel Xeon).", "HSE06 DFPT permittivity and Born charges with their ground state (20 atoms, 36 k-points, spin-polarised): 13 min on 32 vCPUs (Intel Xeon).", "Together these used 7.0 vCPU-hours."]}}